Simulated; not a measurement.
{"formula": "CaGeO3", "space_group": "I4_1/a", "property": "phonon spectrum", "method": {"name": "harmonic phonons by finite displacements in r²SCAN", "program": "The DFT code for the forces and phonopy 4.13 for the interpolation, with our own scripts for the force constants and sums", "known_error": "In our tests of r²SCAN on insulators without moments, the highest optical frequency at Γ, without any longitudinal shift, was typically 1.3% from the measured one (91 crystals) and the entropy at 298 K 1.2% (62), with nine in ten within about 6 and 4%, but one soft polar mode was 30% too low."}, "notes": ["The force constants are from frozen waves at 2 distinct wavevectors, on a superlattice that is at least 12 Å across.", "The LO–TO splitting is from Born charges and ε∞ found by perturbation theory with r²SCAN.", "The sums over the modes are given whether or not the crystal survives to each temperature, and leave out anharmonicity and thermal expansion.", "An instability between the calculated wavevectors could be missed, as could a weak one to a uniform strain.", "The Debye temperature is that of a Debye spectrum with the same mean frequency, and can lie far from the usual one, which rests on the sound waves.", "The dispersion's lines are in the reciprocal axes of the conventional cell, and run from Γ up to the wave that doubles the primitive cell. A point with * is interpolated, which is least sure for the lowest branches, and can make a real mode imaginary. At ζ = 0 the longitudinal modes have their shift for that direction. Only the lowest and the highest modes are listed, and … stands for the rest.", "Wavevectors q are in the reciprocal axes of the conventional cell.", "The remaining notes are on the crystal's structure and ground state.", "The measured crystal that matches it was made under high pressure, and may be only metastable at normal pressure.", "The gap in r²SCAN is typically 20 to 30% too narrow, by our tests."], "values": {"has_imaginary_modes": false, "highest_frequency_cm-1": 822, "optical_frequencies_at_gamma_cm-1": [95, 95, 106, 110, 110, 114, 127, 127, 127, 128, 128, 130, 131, 133, 139, 139, 142, 142, 143, 144, 147, 147, 153, 154, 154, 157, 159, 159, 160, 160, 160, 161, 163, 163, 164, 170, 175, 175, 177, 177, 182, 182, 184, 191, 191, 191, 191, 195, 195, 201, 204, 207, 207, 207, 209, 209, 220, 223, 224, 224, 225, 225, 226, 227, 229, 236, 237, 237, 237, 237, 241, 243, 244, 246, 246, 248, 251, 251, 257, 261, 261, 263, 267, 267, 270, 270, 277, 281, 283, 283, 284, 288, 289, 289, 289, 294, 297, 297, 298, 303, 303, 306, 308, 311, 313, 313, 315, 319, 319, 321, 321, 322, 322, 322, 323, 327, 331, 333, 338, 338, 338, 338, 341, 346, 348, 348, 354, 355, 358, 358, 359, 359, 360, 365, 369, 370, 371, 371, 371, 380, 383, 383, 383, 383, 387, 394, 397, 397, 398, 398, 409, 417, 419, 419, 422, 426, 427, 429, 429, 433, 433, 434, 442, 450, 452, 465, 465, 470, 471, 478, 478, 485, 486, 486, 486, 490, 492, 495, 495, 502, 507, 507, 511, 511, 515, 518, 518, 524, 537, 609, 613, 613, 632, 639, 644, 644, 645, 647, 647, 661, 661, 663, 678, 706, 706, 710, 710, 712, 713, 713, 717, 719, 740, 749, 754, 768, 770, 770, 770, 772, 772, 772, 779, 781, 783, 789, 789, 793, 793, 793, 794, 797, 804, 806, 815, 821, 821], "frequencies_at_zone_boundary_cm-1": {"q = (0, 0, 1)": [83, 83, 83, 83, 92, 92, 95, 95, 96, 96, 103, 103, 127, 127, 136, 136, 143, 143, 144, 144, 146, 146, 149, 149, 150, 150, 161, 161, 162, 162, 166, 166, 166, 166, 170, 170, 173, 173, 175, 175, 180, 180, 181, 181, 182, 182, 188, 188, 190, 190, 193, 193, 197, 197, 198, 198, 201, 201, 208, 208, 210, 210, 218, 218, 223, 223, 224, 224, 234, 234, 236, 236, 241, 241, 249, 249, 253, 253, 258, 258, 260, 260, 264, 264, 267, 267, 270, 270, 274, 274, 279, 279, 283, 283, 291, 291, 296, 296, 296, 296, 302, 302, 304, 304, 310, 310, 316, 316, 318, 318, 321, 321, 324, 324, 326, 326, 326, 326, 330, 330, 335, 335, 336, 336, 345, 345, 347, 347, 351, 351, 353, 353, 356, 356, 358, 358, 360, 360, 369, 369, 378, 378, 381, 381, 382, 382, 385, 385, 390, 390, 391, 391, 411, 411, 419, 419, 419, 419, 435, 435, 435, 435, 439, 439, 448, 448, 450, 450, 467, 467, 468, 468, 472, 472, 484, 484, 486, 486, 492, 492, 503, 503, 508, 508, 512, 512, 518, 518, 520, 520, 522, 522, 618, 618, 624, 624, 628, 628, 654, 654, 661, 661, 662, 662, 673, 673, 702, 702, 705, 705, 713, 713, 716, 716, 745, 745, 757, 757, 768, 768, 772, 772, 775, 775, 782, 782, 789, 789, 790, 790, 793, 793, 798, 798, 806, 806, 811, 811, 816, 816]}, "dispersion_cm-1": {"(ζ, 0, 0)": {"ζ = 0": [0, 0, 0, 95, 96, 106, 110, 111, 114, 127, 127, 128, 128, 128, 130, 131, 133, 139, "…", 804, 806, 815, 819, 821, 821], "ζ = 1/2*": [47, 50, 87, 94, 95, 96, 104, 104, 108, 111, 115, 116, 124, 128, 128, "…", 806, 812, 818, 818, 819], "ζ = 1": [83, 83, 83, 83, 92, 92, 95, 95, 96, 96, 103, 103, 127, 127, 136, 136, 143, 143, 144, 144, 146, 146, 149, 149, 150, 150, 161, 161, 162, 162, "…", 793, 793, 798, 798, 806, 806, 811, 811, 816, 816]}, "(ζ, ζ, 0)": {"ζ = 0": [0, 0, 0, 95, 96, 106, 110, 111, 114, 127, 127, 128, 128, 128, 130, 131, 133, 139, "…", 804, 806, 815, 819, 821, 821], "ζ = 1/4*": [34, 39, 64, 91, 100, 101, 107, 110, 113, 113, 120, 123, 124, 125, 134, "…", 805, 810, 818, 822, 822], "ζ = 1/2*": [65, 65, 76, 76, 102, 102, 108, 108, 116, 116, 118, 118, 123, 123, 128, 128, 135, 135, 137, 137, 140, 140, 146, 146, 148, 148, 154, 154, 159, 159, "…", 791, 791, 796, 796, 805, 805, 811, 811, 822, 822]}, "(0, 0, ζ)": {"ζ = 0": [0, 0, 0, 95, 95, 106, 110, 110, 114, 127, 127, 127, 128, 128, 130, 131, 133, 139, 139, 142, 142, 143, 144, "…", 804, 804, 813, 815, 821, 821], "ζ = 1/2*": [48, 48, 90, 93, 93, 104, 106, 109, 111, 111, 116, 119, 119, 123, 130, 130, 131, 140, 140, 141, 142, "…", 804, 808, 813, 816, 818, 818], "ζ = 1": [83, 83, 83, 83, 92, 92, 95, 95, 96, 96, 103, 103, 127, 127, 136, 136, 143, 143, 144, 144, 146, 146, 149, 149, 150, 150, 161, 161, 162, 162, "…", 793, 793, 798, 798, 806, 806, 811, 811, 816, 816]}}, "density_of_states": {"bin_width_cm-1": 50, "percent_of_modes": [0, 2, 8, 12, 9, 10, 12, 9, 6, 6, 5, 0, 3, 3, 4, 7, 2]}, "mean_frequency_cm-1": 381, "mean_frequency_by_element_cm-1": {"Ca": 234, "Ge": 288, "O": 461}, "debye_temperature_of_the_mean_frequency_K": 731, "widest_gap_cm-1": 69, "branch_groups": [{"branches": 192, "range_cm-1": [0, 540], "kinetic_energy_percent": {"O": 53, "Ca": 25, "Ge": 22}}, {"branches": 48, "range_cm-1": [609, 822], "kinetic_energy_percent": {"O": 88, "Ge": 11}}], "zero_point_energy_meV_per_atom": 70.9, "vibrational_free_energy_meV_per_atom": {"50 K": 71, "100 K": 70, "200 K": 62, "298 K": 48, "600 K": -32, "1000 K": -193}, "vibrational_entropy_J_per_K_mol_atoms": {"50 K": 0.7, "100 K": 3.5, "200 K": 10.9, "298 K": 17.5, "600 K": 32.2, "1000 K": 44.3}, "isochoric_heat_capacity_J_per_K_mol_atoms": {"50 K": 1.9, "100 K": 6.9, "200 K": 14.6, "298 K": 18.6, "600 K": 22.9, "1000 K": 24.2}, "isochoric_specific_heat_at_298_K_J_per_g_K": 0.579, "mean_on_site_force_constant_N_per_m": {"Ca": 150, "Ge": 510, "O": 239}, "rms_displacement_along_one_axis_at_298_K_Å": {"Ca": 0.078, "Ge": 0.061, "O": 0.078}, "rms_displacement_along_one_axis_at_0_K_Å": {"Ca": 0.046, "Ge": 0.034, "O": 0.054}, "rms_displacement_by_axis_at_298_K_Å": {"Ca": {"c": 0.077, "perpendicular to c": 0.078}, "Ge": {"c": 0.061, "perpendicular to c": 0.061}, "O": {"c": 0.078, "perpendicular to c": 0.078}}}, "measured": ["Measured on CaGeO3 (triclinic, P-1): standard entropy 87.4 J/(mol K), or 17.5 J/(K·mol of atoms) (298 K).", "Measured on CaGeO3 (triclinic, P-1): standard entropy 87.4 J/(mol K) (298 K)."], "structure": {"origin_choice": 2, "cell": {"a": 12.519, "c": 12.363}, "sites": [["Ca", "8c", 0, 0, 0], ["Ca", "8e", 0, 0.25, 0.373], ["Ca", "16f", 0.1244, 0.0034, 0.2473], ["Ge", "4a", 0, 0.25, 0.125], ["Ge", "4b", 0, 0.25, 0.625], ["Ge", "8d", 0, 0, 0.5], ["Ge", "16f", 0.1266, 0.0148, 0.7429], ["O", "16f", 0.0305, 0.0666, 0.8292], ["O", "16f", 0.0406, 0.1468, 0.5346], ["O", "16f", 0.0423, 0.4569, 0.3606], ["O", "16f", 0.0677, 0.3332, 0.0331], ["O", "16f", 0.1391, 0.4739, 0.5563], ["O", "16f", 0.1717, 0.0384, 0.0503]], "relaxed_in": "r²SCAN", "starting_structure": "a measured one from the Crystallography Open Database"}, "ground_state": {"method": "r²SCAN", "program": "dft", "energy_above_hull_meV_per_atom": 0, "magnetic_order": "none"}, "notes_on_the_results": {"notes": ["The optical frequencies at Γ are without the shift of the longitudinal modes, which takes none above the highest.", "The zone's boundary is listed only where a wave doubles the cell. The softest mode there has 44% of its kinetic energy on Ge, 29% on Ca and 27% on O, and moves the atoms mostly perpendicular to c."]}, "run_times": {"this_property": ["r²SCAN single point, 100 runs: from 28 s (80 atoms, 32 k-points) to 2.6 min (160 atoms, 16 k-points) on 16 vCPUs (AMD EPYC), summing to 2.1 h.", "r²SCAN DFPT permittivity and Born charges with their ground state (80 atoms, 16 k-points, further k-points of its own for the field's response): 51 s on 16 vCPUs (AMD EPYC).", "phonopy, phonon spectrum and thermal properties from given force constants (80 atoms): 23 s on 4 vCPUs (AMD EPYC).", "phonopy, phonon density of states from given force constants (80 atoms): 7 s on 4 vCPUs (AMD EPYC).", "phonopy, phonon dispersion from given force constants (80 atoms): 3 s on 4 vCPUs (AMD EPYC).", "Together these used 34 vCPU-hours."]}}